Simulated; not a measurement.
{"formula": "Ba3Te2S", "space_group": "P-3m1", "property": "infrared spectrum", "method": {"name": "r²SCAN+rVV10, from the harmonic vibrations at Γ and the Born charges, with the response to a field in r²SCAN", "program": "dft", "known_error": "In our tests of r²SCAN on 200 measured infrared and Raman lines of 41 crystals, half of the frequencies were within 1.6% and nine in ten within 7%, soft ones worst, but no intensity was compared with a measurement."}, "notes": ["By symmetry, the optical modes are 2A1g + 2Eg, seen in Raman spectra alone; and 3A2u + 3Eu, seen in infrared spectra alone.", "Only a few kinds of bond are examined in naming a mode's motion, so it may also stretch others.", "The lines are at their harmonic, transverse frequencies. Stability away from Γ wasn't calculated. Intensities are areas, averaged over directions and for a mole of the formula as it's written. A relative one has the largest as 100, and is null where symmetry forbids the line. Brackets give the direction of the field that is absorbed. Only the main shares of the kinetic energy are given.", "The values leave out spin–orbit coupling.", "The remaining notes are on the crystal's structure and ground state.", "The gap in r²SCAN+rVV10 is typically 20 to 30% too narrow, by our tests.", "With spin–orbit coupling a gap in r²SCAN+rVV10 is usually too narrow, so it needn't be nearer the real one than the gap without."], "structure": {"cell": {"a": 4.8, "c": 11.829}, "sites": [["Ba", "1a", 0, 0, 0], ["Ba", "2d", "1/3", "2/3", 0.3535], ["Te", "2d", "1/3", "2/3", 0.8234], ["S", "1b", 0, 0, 0.5]], "relaxed_in": "r²SCAN+rVV10", "starting_structure": "a calculated one from the Open Quantum Materials Database"}, "values": {"infrared_active_lines": 6, "strongest_line_cm-1": 145, "its_intensity_km_per_mol": 543, "total_intensity_km_per_mol": 1387, "highest_polar_longitudinal_frequency_cm-1": 216, "lines": [{"frequency_cm-1": 57, "symmetry": "Eg", "relative_intensity": null, "raman_active": true, "kinetic_energy": "Ba 65%, Te 35%"}, {"frequency_cm-1": 63, "symmetry": "Eu (⊥ c)", "relative_intensity": 1, "raman_active": false, "kinetic_energy": "Ba 89%"}, {"frequency_cm-1": 82, "symmetry": "A1g", "relative_intensity": null, "raman_active": true, "kinetic_energy": "Te 57%, Ba 43%"}, {"frequency_cm-1": 92, "symmetry": "Eg", "relative_intensity": null, "raman_active": true, "kinetic_energy": "Te 65%, Ba 35%", "motion": "stretches Ba–Te"}, {"frequency_cm-1": 93, "symmetry": "A2u (∥ c)", "relative_intensity": 11, "raman_active": false, "kinetic_energy": "Ba 65%, Te 32%"}, {"frequency_cm-1": 99, "symmetry": "Eu (⊥ c)", "relative_intensity": 67, "raman_active": false, "kinetic_energy": "Te 56%, Ba 44%", "motion": "stretches Ba–Te"}, {"frequency_cm-1": 113, "symmetry": "A2u (∥ c)", "relative_intensity": 46, "raman_active": false, "kinetic_energy": "Ba 62%, Te 26%", "motion": "stretches Ba–Te"}, {"frequency_cm-1": 137, "symmetry": "A1g", "relative_intensity": null, "raman_active": true, "kinetic_energy": "Ba 57%, Te 43%", "motion": "stretches Ba–Te"}, {"frequency_cm-1": 145, "symmetry": "Eu (⊥ c)", "relative_intensity": 100, "raman_active": false, "kinetic_energy": "S 92%", "motion": "stretches Ba–S"}, {"frequency_cm-1": 190, "symmetry": "A2u (∥ c)", "relative_intensity": 30, "raman_active": false, "kinetic_energy": "S 81%", "motion": "stretches Ba–S"}]}, "ground_state": {"method": "r²SCAN+rVV10", "program": "dft", "energy_above_hull_meV_per_atom": 28, "magnetic_order": "none"}, "notes_on_the_results": {"notes": ["The Born charges, as means over directions and each element's atoms, are 2.55 for Ba, −2.44 for Te and −2.77 for S."]}, "run_times": {"this_property": ["r²SCAN+rVV10 finite-difference Γ-point phonons with their ground state (6 atoms, 72 k-points): 21 s on 16 vCPUs (AMD EPYC).", "r²SCAN DFPT permittivity and Born charges with their ground state (6 atoms, 72 k-points, further k-points of its own for the field's response): 48 s on 4 vCPUs (AMD EPYC).", "Together these used 8.8 vCPU-minutes."]}}